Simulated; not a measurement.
{"formula": "ZrCo4B4", "space_group": "P4_2/n", "property": "magnetic ground state among collinear orders", "method": {"name": "r²SCAN", "program": "dft", "known_error": "On metals of V to Ni other than oxides and halides in our tests, it told rightly whether a magnet has a net moment or is an antiferromagnet in 82 of 96, made strong magnets' net moments 14% too large on average, and gave moments to 13 of 22 that have no magnetic order. Its competing phases and elements may have used any of our builds. Put on one zero, their energies agreed within 0.13 meV per atom in nine of ten, but about one magnetic run in fifty ended in another state."}, "notes": ["The moments are spins alone, and a site's is that within a sphere whose radius is about 0.4 of its atom's shortest bond.", "r²SCAN puts the magnetic metals Cr, Fe and Co too low in energy beside many of their compounds, so one that has been made can seem unstable, most of all where that element is among its competing phases.", "Plain r²SCAN's moments in the antiferromagnetic metals that we tested were about right where the measured ones are large, but 1 to 2 μB too high where those are about 2 μB or less. Plain r²SCAN also gives moments, small or large, to many metals that have no magnetic order."], "caution": "Some of these results are doubtful; see the notes after them.", "structure": {"origin_choice": 2, "cell": {"a": 4.94, "c": 6.796}, "sites": [["Zr", "2a", 0.25, 0.25, 0.25], ["Co", "8g", 0.0015, 0.2289, 0.6156], ["B", "8g", 0.073, 0.7677, 0.0866]], "relaxed_in": "r²SCAN", "starting_structure": "a calculated one from the Alexandria database"}, "values": {"magnetic_order": "antiferromagnetic", "kind_of_order_is_decided_in_this_method": true, "net_moment_μB_per_formula_unit": 0.0, "site_moments_μB": {"Co": [0.7, -0.7]}, "list_of_orders": [{"order": "the ground state's order (spins opposed in none of the Co–Co pairs at 2.44 Å, 1/3 at 2.52 Å, half at 2.93 Å and all at 5.27 Å)", "energy_meV_per_magnetic_atom": -10.3}, {"order": "spins opposed in none of the Co–Co pairs at 2.44 Å, 1/3 at 2.52 Å, half at 2.93 Å and none at 5.27 Å", "energy_meV_per_magnetic_atom": -8.4}, {"order": "spins opposed in none of the Co–Co pairs at 2.44 Å, none at 2.52 Å, all at 2.93 Å and none at 5.27 Å", "energy_meV_per_magnetic_atom": -6.2}, {"order": "parallel spins", "energy_meV_per_magnetic_atom": 0}, {"order": "spins opposed in all of the Co–Co pairs at 2.44 Å, 2/3 at 2.52 Å, none at 2.93 Å and half at 5.27 Å (0.3 μB on Co)", "energy_meV_per_magnetic_atom": 28}]}, "ground_state": {"method": "r²SCAN", "program": "dft", "energy_above_hull_meV_per_atom": 31}, "notes_on_the_results": {"notes": ["By their coarse meshes of k-points, the list's energies can be several meV off.", "The crystal's relaxation began in space group P4_2/nmc with 18 atoms in the primitive cell, and didn't keep that symmetry.", "Spins are parallel out to 2.46 Å, and opposed in all of the Co–Co pairs at 2.49 Å and in none at 2.52 Å.", "This is the lowest state found from 32 collinear starts. The list's distances and energies, per Co, are from rougher runs with fewer k-points, on the structure relaxed from parallel spins. With the two compared states relaxed and with the full k-points, this state lies 26 meV per Co below parallel spins. The list leaves out further states, from +25 up.", "This order ends lower than in the list, after a relaxation that shifts atoms by up to 0.11 Å."]}}